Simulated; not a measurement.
{"material": "Nb₅Te₄ on 3C-SiC(110)", "family": "contacts to silicon carbide", "design": {"semiconductor": "3C-SiC", "face": "(110)", "contact": "Nb5Te4"}, "name": "Nb₅Te₄ on 3C-SiC(110)", "semiconductor": "3C-SiC", "semiconductor_face": "(110)", "contact": "Nb5Te4", "contact_structure": "relaxed from COD 1522884", "contact_space_group": "I4/m", "spin": "none, so any magnetic order is left out", "terminating_element": null, "segregated_element": null, "method": "Periodic cells of alternating semiconductor and contact, each with two interfaces and its own orientation of the contact, which takes the strain. The learned potential PET-MAD chose each cell's endings and arrangement. Our DFT code then relaxed all but the semiconductor's middle in r²SCAN (PAW, 480 eV). A barrier joins r²SCAN's Fermi level to the bulk's HSE06 band edges through the electrostatic potential in that middle, with spin–orbit coupling in the valence edge. It and the interface energy are means of the cell's two interfaces. The interface energy is against the bulk semiconductor and the strained contact, whose strain energy is the learned potential's, at the chemical potentials given, which are in the middle of any range that is left free, and against the pure element for any added atoms. That with no reservoir has each cell at the potentials that favour it least, of those that the two crystals allow. A relaxation has settled once its forces are under 0.12 eV/Å and the next step promises under 0.03 eV, or once they are under 0.35 eV/Å and two steps have gained under 0.03 eV.", "check_against_measurements": {"summary": "This method failed its comparison with measurements on such contacts. Against 8 published barriers of cleanly laid or reacted contacts on bare 6H-SiC, it was 0.39 eV off (root mean square), and 0.18 eV too high on average. Seven more, on oxygen-covered 3C-SiC, were 0.71 eV too low. Over all 15, the difference between two contacts was 0.51 eV off, which is worse than the 0.41 eV of predicting none, and had the right sign in only 12 of 23 pairs that differ by 0.2 eV or more. Most compounds, and interface energies, are unchecked. The calculated gaps are 0.11 to 0.14 eV under the measured ones in Hara's thesis (Kyoto University). So these values are this method's, and aren't known to be a real contact's.", "properties": {}}, "notes": ["with one cell, the barrier is that of the arrangement found, and another search could give a different one", "every interface is clean and at 0 K; the search lets the outer 3 to 4 Å of each crystal mix, which for a reactive metal can take up most or all of the contact, as that may be only 11 Å thick", "the search is short and can miss the lowest arrangement, and the barriers have no image lowering or band bending", "the k-mesh is shifted to leave out the zone's centre, so states at a band's very edge aren't sampled; a negative barrier means that the Fermi level lies in the band, and its size is rough", "VASP supplied the band edges' small steps from the k-mesh to the true extrema, and the spin–orbit shift"], "electron_barrier_eV": 0.55, "hole_barrier_eV": 1.68, "hse06_band_gap_eV": 2.22, "interface_energy_J_per_m2": 1.97, "interface_energy_with_no_reservoir_J_per_m2": 2.02, "values_are": "means over the cells", "cells_without_a_result": 0, "barrier_standard_error_eV": 0.27, "barrier_standard_error_is": "from the 0.27 eV by which such a contact's cells usually scatter", "chemical_potentials_against_the_elements_eV": {"Si": -0.36, "C": -0.36, "Nb": -0.4, "Te": -0.5}, "cells": [{"contact_face": "(110)", "contact_strains_percent": [4.1, -5.5], "area_angstrom2": 53.6, "formula": "C57Nb20Si56Te16", "electron_barrier_eV": 0.55, "hole_barrier_eV": 1.68, "interface_energy_J_per_m2": 1.97, "k_mesh": [4, 4, 1], "largest_force_eV_per_angstrom": 0.123, "relaxation_settled": true, "thickest_mixed_layer_angstrom": 0.0, "contact_atoms": 36, "contact_atoms_over_3.6_angstrom_from_the_semiconductors": 24, "structure_from_the_learned_potential": {"lattice_angstrom": [[6.157, 4.354, 0.0], [-6.157, 4.354, 0.0], [-1.917, 1.191, 37.79]], "species": ["Te", "Te", "Te", "Te", "Te", "Nb", "Te", "Nb", "C", "Si", "Si", "C", "Si", "C", "C", "Si", "C", "C", "Si", "Si", "Si", "C", "Si", "C", "Si", "Si", "C", "C", "C", "Si", "Si", "C", "C", "C", "C", "C", "Si", "Si", "Si", "Si", "Si", "C", "Si", "C", "Si", "C", "Si", "C", "Si", "C", "Si", "C", "Si", "C", "Si", "C", "Si", "C", "Si", "C", "Si", "C", "Si", "C", "Si", "C", "Si", "C", "Si", "C", "Si", "C", "Si", "C", "Si", "C", "Si", "C", "Si", "C", "Si", "C", "Si", "C", "Si", "C", "Si", "C", "Si", "C", "Si", "C", "Si", "C", "Si", "C", "Si", "C", "Si", "C", "Si", "C", "Si", "C", "C", "C", "Si", "Si", "Si", "Si", "C", "C", "Si", "C", "Si", "C", "Si", "Si", "C", "C", "C", "Nb", "Nb", "Nb", "Nb", "Nb", "Nb", "Te", "Te", "Nb", "Nb", "Te", "Te", "Te", "Te", "Nb", "Nb", "Te", "Te", "Nb", "Nb", "Nb", "Nb", "Nb", "Nb", "Te", "Te", "Nb", "Nb"], "cartesian_positions_angstrom": [[0.074, 1.552, -17.292], [-2.912, 3.854, -16.825], [3.051, 4.873, -14.99], [0.175, 7.14, -14.865], [1.324, 1.15, -13.74], [-3.263, 2.959, -13.611], [-0.695, 4.529, -13.214], [4.774, 4.358, -12.974], [3.216, 3.254, -11.605], [1.596, 2.324, -11.581], [1.502, 6.608, -11.563], [-0.067, 7.591, -11.536], [-1.544, 2.199, -11.528], [-3.086, 3.285, -11.511], [-0.031, 3.284, -11.48], [-1.497, 6.445, -11.441], [1.535, 1.129, -10.065], [1.545, 5.422, -10.062], [3.1, 4.338, -10.054], [0.0, 0.011, -10.04], [-3.103, 4.36, -10.02], [4.612, 5.432, -9.999], [0.007, 4.352, -9.964], [-1.542, 5.389, -9.938], [1.543, 6.524, -8.489], [1.542, 2.178, -8.474], [0.009, 7.625, -8.485], [3.077, 3.269, -8.483], [-3.088, 3.267, -8.476], [-1.546, 2.182, -8.463], [-1.539, 6.542, -8.446], [0.003, 3.256, -8.45], [1.537, 5.442, -6.942], [1.542, 1.088, -6.937], [-1.54, 1.087, -6.932], [-1.539, 5.444, -6.92], [3.076, 4.356, -6.935], [0.003, 0.001, -6.933], [-3.079, 4.352, -6.929], [-0.0, 4.354, -6.917], [1.54, 6.531, -5.392], [0.0, 3.263, -5.386], [-1.54, 6.534, -5.383], [-3.079, 3.265, -5.391], [-1.54, 2.176, -5.387], [3.077, 3.268, -5.393], [1.54, 2.176, -5.389], [0.001, 7.62, -5.392], [-3.079, 4.354, -3.848], [1.539, 5.442, -3.848], [0.0, 0.0, -3.848], [-1.539, 5.442, -3.848], [0.0, 4.354, -3.848], [-1.539, 1.088, -3.848], [3.079, 4.354, -3.848], [1.539, 1.088, -3.848], [-1.539, 6.531, -2.309], [-3.079, 3.265, -2.309], [1.539, 2.177, -2.309], [0.0, 7.619, -2.309], [1.539, 6.531, -2.309], [0.0, 3.265, -2.309], [-1.539, 2.177, -2.309], [3.079, 3.265, -2.309], [-6.157, 4.354, -0.77], [-1.539, 5.442, -0.77], [3.079, 4.354, -0.77], [1.539, 1.088, -0.77], [-3.079, 4.354, -0.77], [1.539, 5.442, -0.77], [0.0, 4.354, -0.77], [-1.539, 1.088, -0.77], [1.539, 2.177, 0.77], [0.0, 7.619, 0.77], [-1.539, 2.177, 0.77], [3.079, 3.265, 0.77], [-1.539, 6.531, 0.77], [-3.079, 3.265, 0.77], [1.539, 6.531, 0.77], [0.0, 3.265, 0.77], [3.079, 4.354, 2.309], [1.539, 1.088, 2.309], [0.0, 4.354, 2.309], [-1.539, 1.088, 2.309], [-6.157, 4.354, 2.309], [-1.539, 5.442, 2.309], [-3.079, 4.354, 2.309], [1.539, 5.442, 2.309], [-1.539, 2.177, 3.848], [3.079, 3.265, 3.848], [1.539, 6.531, 3.848], [0.0, 3.265, 3.848], [1.539, 2.177, 3.848], [0.0, 7.619, 3.848], [-1.539, 6.531, 3.848], [-3.079, 3.265, 3.848], [-0.002, 4.347, 5.369], [-1.544, 1.09, 5.41], [-3.082, 4.347, 5.402], [1.532, 5.446, 5.396], [3.076, 4.364, 5.362], [-4.61, 5.443, 5.415], [0.008, 0.008, 5.399], [-1.534, 5.436, 5.368], [-0.012, 3.222, 6.868], [3.1, 3.251, 6.862], [-1.527, 6.546, 6.887], [-1.553, 2.173, 6.977], [1.526, 6.498, 6.976], [1.55, 2.182, 6.975], [-3.103, 3.246, 6.968], [0.014, 7.632, 6.966], [3.113, 4.388, 8.324], [-1.533, 5.439, 8.333], [-0.067, 4.31, 8.369], [1.522, 5.335, 8.467], [0.032, 0.073, 8.485], [-3.061, 4.383, 8.512], [-1.528, 1.151, 8.559], [1.553, 1.181, 8.574], [0.09, 7.738, 10.118], [1.609, 3.562, 10.229], [1.875, 6.512, 10.322], [-1.287, 6.053, 10.328], [-1.476, 2.865, 10.547], [4.439, 4.504, 10.605], [-4.665, 5.026, 10.828], [0.033, 4.592, 12.345], [3.18, 2.536, 12.393], [0.13, 7.358, 12.445], [2.705, 5.292, 12.664], [-0.516, 1.329, 12.928], [-3.33, 3.632, 12.976], [2.276, 4.454, 15.287], [-0.68, 6.766, 15.34], [-1.196, 0.866, 15.707], [-3.91, 2.81, 15.841], [1.648, 1.19, 16.146], [-1.235, 3.488, 16.539], [3.385, 3.1, 17.424], [0.768, 5.316, 17.473], [0.077, 8.095, 17.804], [3.538, 5.776, 18.013], [0.288, 1.992, 18.57], [-3.384, 4.265, 18.488], [1.992, 3.996, 19.755], [-1.286, 6.039, 19.424], [4.85, 4.342, 20.145], [1.39, 6.778, 19.979]]}, "structure_relaxed_in_r2scan": {"lattice_angstrom": [[6.157, 4.354, 0.0], [-6.157, 4.354, 0.0], [-1.891, 1.206, 37.961]], "species": ["Te", "Te", "Te", "Te", "Te", "Nb", "Te", "Nb", "C", "Si", "Si", "C", "Si", "C", "C", "Si", "C", "C", "Si", "Si", "Si", "C", "Si", "C", "Si", "Si", "C", "C", "C", "Si", "Si", "C", "C", "C", "C", "C", "Si", "Si", "Si", "Si", "Si", "C", "Si", "C", "Si", "C", "Si", "C", "Si", "C", "Si", "C", "Si", "C", "Si", "C", "Si", "C", "Si", "C", "Si", "C", "Si", "C", "Si", "C", "Si", "C", "Si", "C", "Si", "C", "Si", "C", "Si", "C", "Si", "C", "Si", "C", "Si", "C", "Si", "C", "Si", "C", "Si", "C", "Si", "C", "Si", "C", "Si", "C", "Si", "C", "Si", "C", "Si", "C", "Si", "C", "Si", "C", "C", "C", "Si", "Si", "Si", "Si", "C", "C", "Si", "C", "Si", "C", "Si", "Si", "C", "C", "C", "Nb", "Nb", "Nb", "Nb", "Nb", "Nb", "Te", "Te", "Nb", "Nb", "Te", "Te", "Te", "Te", "Nb", "Nb", "Te", "Te", "Nb", "Nb", "Nb", "Nb", "Nb", "Nb", "Te", "Te", "Nb", "Nb"], "cartesian_positions_angstrom": [[0.03, 1.608, -17.332], [-2.883, 3.888, -16.915], [3.077, 4.94, -15.042], [0.208, 7.154, -14.933], [1.346, 1.158, -13.771], [-3.282, 2.993, -13.574], [-0.682, 4.512, -13.194], [4.826, 4.325, -13.065], [3.22, 3.276, -11.618], [1.597, 2.335, -11.591], [1.48, 6.587, -11.549], [-0.082, 7.609, -11.555], [-1.528, 2.137, -11.542], [-3.114, 3.246, -11.49], [-0.047, 3.274, -11.487], [-1.505, 6.47, -11.412], [1.537, 1.128, -10.081], [1.538, 5.406, -10.048], [3.107, 4.336, -10.046], [-0.011, 0.018, -10.049], [-3.099, 4.348, -10.02], [4.605, 5.441, -9.963], [-0.001, 4.341, -9.965], [-1.544, 5.392, -9.934], [1.544, 6.523, -8.492], [1.541, 2.174, -8.482], [0.011, 7.625, -8.489], [3.075, 3.264, -8.477], [-3.091, 3.27, -8.47], [-1.55, 2.184, -8.451], [-1.539, 6.542, -8.444], [0.002, 3.252, -8.445], [1.538, 5.442, -6.938], [1.54, 1.087, -6.938], [-1.542, 1.086, -6.922], [-1.538, 5.442, -6.918], [3.076, 4.352, -6.934], [0.003, -0.001, -6.937], [-3.082, 4.353, -6.929], [0.002, 4.352, -6.919], [1.539, 6.53, -5.393], [0.0, 3.264, -5.384], [-1.54, 6.532, -5.384], [-3.078, 3.265, -5.389], [-1.54, 2.175, -5.386], [3.077, 3.266, -5.39], [1.539, 2.176, -5.392], [0.0, 7.62, -5.392], [-3.079, 4.354, -3.848], [1.539, 5.442, -3.848], [0.0, 0.0, -3.848], [-1.539, 5.442, -3.848], [0.0, 4.354, -3.848], [-1.539, 1.088, -3.848], [3.079, 4.354, -3.848], [1.539, 1.088, -3.848], [-1.539, 6.531, -2.309], [-3.079, 3.265, -2.309], [1.539, 2.177, -2.309], [0.0, 7.619, -2.309], [1.539, 6.531, -2.309], [0.0, 3.265, -2.309], [-1.539, 2.177, -2.309], [3.079, 3.265, -2.309], [-6.157, 4.354, -0.77], [-1.539, 5.442, -0.77], [3.079, 4.354, -0.77], [1.539, 1.088, -0.77], [-3.079, 4.354, -0.77], [1.539, 5.442, -0.77], [0.0, 4.354, -0.77], [-1.539, 1.088, -0.77], [1.539, 2.177, 0.77], [0.0, 7.619, 0.77], [-1.539, 2.177, 0.77], [3.079, 3.265, 0.77], [-1.539, 6.531, 0.77], [-3.079, 3.265, 0.77], [1.539, 6.531, 0.77], [0.0, 3.265, 0.77], [3.079, 4.354, 2.309], [1.539, 1.088, 2.309], [0.0, 4.354, 2.309], [-1.539, 1.088, 2.309], [-6.157, 4.354, 2.309], [-1.539, 5.442, 2.309], [-3.079, 4.354, 2.309], [1.539, 5.442, 2.309], [-1.539, 2.177, 3.848], [3.079, 3.265, 3.848], [1.539, 6.531, 3.848], [0.0, 3.265, 3.848], [1.539, 2.177, 3.848], [0.0, 7.619, 3.848], [-1.539, 6.531, 3.848], [-3.079, 3.265, 3.848], [-0.004, 4.348, 5.371], [-1.541, 1.087, 5.406], [-3.081, 4.347, 5.403], [1.531, 5.445, 5.398], [3.079, 4.366, 5.358], [-4.607, 5.446, 5.407], [0.014, 0.009, 5.403], [-1.532, 5.442, 5.371], [-0.013, 3.221, 6.868], [3.107, 3.264, 6.854], [-1.517, 6.565, 6.881], [-1.55, 2.165, 6.972], [1.525, 6.492, 6.98], [1.561, 2.19, 6.96], [-3.1, 3.238, 6.962], [0.024, 7.646, 6.982], [3.11, 4.379, 8.328], [-1.522, 5.451, 8.314], [-0.083, 4.281, 8.392], [1.506, 5.308, 8.491], [0.046, 0.096, 8.508], [-3.029, 4.384, 8.486], [-1.532, 1.155, 8.58], [1.569, 1.2, 8.547], [0.112, 7.784, 10.154], [1.68, 3.367, 10.155], [1.814, 6.423, 10.362], [-1.412, 6.091, 10.303], [-1.627, 2.908, 10.58], [4.418, 4.502, 10.614], [-4.422, 4.92, 10.698], [0.052, 4.537, 12.166], [3.145, 2.502, 12.44], [0.113, 7.311, 12.433], [2.677, 5.231, 12.716], [-0.633, 1.245, 13.043], [-3.388, 3.576, 13.055], [2.154, 4.478, 15.316], [-0.686, 6.789, 15.38], [-1.32, 0.88, 15.876], [-3.92, 2.814, 16.013], [1.623, 1.224, 16.24], [-1.257, 3.517, 16.659], [3.304, 3.192, 17.506], [0.763, 5.296, 17.582], [0.091, 8.078, 17.878], [3.477, 5.87, 18.18], [0.305, 1.997, 18.68], [-3.402, 4.37, 18.582], [1.956, 4.02, 19.89], [-1.321, 6.1, 19.499], [4.89, 4.409, 20.208], [1.361, 6.812, 20.055]]}}], "notes_on_the_results": {"notes": ["the search could add or remove atoms at the chemical potentials given, as if from a reservoir, and the interface energy includes what that gained; had the two crystals been their only source, with pure elements left over, the same cells would give 2.02 J/m², or less if those elements reacted in turn"]}, "run_times": ["structure search with the learned potential PET-MAD (149 atoms): 776 s on 16 vCPUs (AMD EPYC).", "r²SCAN relaxation in our DFT code (149 atoms): 715 s on 16 vCPUs (Intel Xeon).", "r²SCAN single point in our DFT code (149 atoms): 360 s on 16 vCPUs (Intel Xeon)."]}